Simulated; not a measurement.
{"formula": "Pd8Pt2Zn", "space_group": "C2/m", "property": "magnetic moments under pressure", "method": {"name": "r²SCAN, from cells of slightly less and more volume with the shape and atoms relaxed, at 0 K", "program": "dft", "known_error": "In our tests of r²SCAN on three strongly magnetic metals, the net moment's fall with pressure was within 12% of the measured one in two of them, but three times too small in YFe₂, and in 29 crystals whose d ln m/d ln V was 1 or more, another meta-GGA found no magnetic order in half, and typically differed by a factor of two in the rest."}, "notes": ["The values leave out spin–orbit coupling."], "caution": "The crystal's structure or ground state is in some doubt; see the notes after the results.", "structure": {"cell": {"a": 14.071, "b": 3.904, "c": 6.142, "beta": 105.07}, "sites": [["Pd", "4i", 0.0896, 0, 0.4469], ["Pd", "4i", 0.1805, 0, 0.9084], ["Pd", "4i", 0.3654, 0, 0.8237], ["Pd", "4i", 0.4561, 0, 0.2693], ["Pt", "4i", 0.2751, 0, 0.3673], ["Zn", "2a", 0, 0, 0]], "relaxed_in": "r²SCAN", "starting_structure": "a guess, made by putting other elements into another crystal's structure, and relaxing or resizing it with learned potentials"}, "values": {"log_moment_slope_with_log_volume": 16.8, "hydrostatic_bulk_modulus_GPa": 193}, "ground_state": {"method": "r²SCAN", "program": "dft", "energy_above_hull_meV_per_atom": 7, "magnetic_order": "ferromagnetic", "kind_of_order_is_decided_in_this_method": false}, "notes_on_the_results": {"notes": ["With 2% less and more volume (steps of 0.02 in ln V), and the shape and atoms relaxed, in the same magnetic order, the pressure changes by +4.08 and −3.64 GPa, which is a bulk modulus of 193 GPa. Each 1% of volume changes a by 0.36%, b by 0.33% and c by 0.29%, and the angles too.", "The integral of the spin density's size, which is 0.12 μB per atom, changes by −35.94% when squeezed and by +31.35% when stretched, so d ln m/d ln V is 16.82. The net moment changes by −0.429 and +0.371 μB per formula unit.", "The remaining notes are on the crystal's structure and ground state.", "The magnetic order is undecided, since the lowest states are too close to rank with confidence. DFT often gives a metal weak moments that the real one lacks, so this one's may not be real.", "The moments vanish in a run with spin–orbit coupling, so the magnetic order that is given may exist only without it."]}, "run_times": {"this_property": ["r²SCAN relaxation in a fixed cell, 9 runs (11 atoms, 600 k-points, spin-polarised): from 42 s (3 steps) to 2.1 min (2 steps) on 16 vCPUs, summing to 14 min."]}}